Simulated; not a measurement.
{"formula": "Nb6AuAl", "space_group": "Pm-3", "property": "Mössbauer parameters", "of": {"nucleus": "197Au"}, "method": {"name": "r²SCAN", "program": "dft", "known_error": "In our tests on ten salts, and no alloy, its splittings missed the measured ones by 0.4 mm/s on average, and by as much where they were small."}, "notes": ["The parameters are for atoms at rest. They are calculated with harder PAW data than usual. Velocities are for the γ ray of 77.3 keV.", "The hyperfine field rests on the calculated magnetic order, leaves out its orbital and dipolar parts, which can be as large, and isn't given as a value. It has hardly been tested at this nucleus, and may be several times off.", "The line was fitted to shifts from −1.47 to +2.45 mm/s, so one outside that range may be further off.", "The values leave out spin–orbit coupling."], "caution": "The crystal's structure or ground state is in some doubt; see the notes after the results.", "values": {"sites": {"Au": {"isomer_shift_mm_per_s": null, "quadrupole_splitting_mm_per_s": 0, "contact_hyperfine_field_T": null}}}, "structure": {"cell": {"a": 5.202}, "sites": [["Nb", "6f", 0.2512, 0, 0.5], ["Au", "1a", 0, 0, 0], ["Al", "1b", 0.5, 0.5, 0.5]], "relaxed_in": "r²SCAN", "starting_structure": "a guess, made by putting other elements into another crystal's structure, and relaxing or resizing it with learned potentials"}, "ground_state": {"method": "r²SCAN", "program": "dft", "energy_above_hull_meV_per_atom": 20, "magnetic_order": "ferromagnetic", "kind_of_order_is_decided_in_this_method": false}, "notes_on_the_results": {"notes": ["At Au the isomer shift comes out as +5.34 mm/s.", "At Au the calculation gives a contact hyperfine field of −32.3 T, counted as positive along the crystal's net spin moment.", "By Löwdin's projections, Au's d orbitals hold 9.37 electrons. These counts move charge from anions to cations, so they compare only between sites with like neighbours, and to about 0.03 electron.", "The isomer shift is against a source in Pt, from the density at the nucleus by a straight line that is fitted to the measured shifts of 12 sites. It misses those by nearly a fifth of their range, so the shift isn't given as a value.", "The remaining notes are on the crystal's structure and ground state.", "The magnetic order is undecided, since the lowest states are too close to rank with confidence. DFT often gives a metal weak moments that the real one lacks, so this one's may not be real."]}, "run_times": {"this_property": ["r²SCAN single point with electric field gradients, 2 runs (8 atoms, spin-polarised, 800 eV cutoff): 24 s (1,372 k-points) and 46 s (2,662 k-points) on 16 vCPUs (AMD EPYC).", "r²SCAN single point (8 atoms, 686 k-points, spin-polarised): 26 s on 4 vCPUs (AMD EPYC).", "Together these used 20 vCPU-minutes."]}}